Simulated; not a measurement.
{"formula": "La3MgP2N6", "space_group": "P-3m1", "property": "relaxed structure and formation energy", "method": {"name": "r²SCAN", "program": "dft", "known_error": "On compounds other than oxides and halides in our tests, it missed measured formation enthalpies by 0.06 eV per atom and volumes by 1.6% on average. Its competing phases and elements may have used any of our builds. Put on one zero, their energies agreed within 0.13 meV per atom in nine of ten, but about one magnetic run in fifty ended in another state."}, "notes": ["A learned potential took the relaxation's first steps, and DFT finished it. No distortion of lower symmetry was looked for, except any that an order of spins or orbitals brings, so the crystal may be unstable against one.", "The hull is built from a list of measured and predicted phases of these elements, in the same method. Most of those were relaxed by a learned potential and then loosely by DFT, which in a few left the potential's cell as it was.", "The states at the Fermi level are averaged over about 0.1 eV.", "A label such as La1 counts that element's sites, in the structure's order.", "Our list of phases has no other structure of this formula, so none was compared."], "structure": {"cell": {"a": 5.61, "c": 6.362}, "sites": [["La", "1a", 0, 0, 0], ["La", "2d", "1/3", "2/3", 0.3468], ["Mg", "1b", 0, 0, 0.5], ["P", "2d", "1/3", "2/3", 0.8037], ["N", "6i", 0.1765, 0.8235, 0.7053]], "relaxed_in": "r²SCAN", "before_relaxation": {"source": "a calculated one from the Alexandria database", "space_group": "P-3m1", "cell": {"a": 5.633, "c": 6.368}, "sites": [["La", "1a", 0, 0, 0], ["La", "2d", "1/3", "2/3", 0.3484], ["Mg", "1b", 0, 0, 0.5], ["P", "2d", "1/3", "2/3", 0.8051], ["N", "6i", 0.1762, 0.8238, 0.7058]]}}, "values": {"formation_energy_eV_per_atom": -1.292, "energy_above_hull_meV_per_atom": 56, "cohesive_energy_eV_per_atom": 5.38, "band_gap_eV": 0.0, "states_at_fermi_level_per_eV_per_atom": 0.21, "unenhanced_sommerfeld_coefficient_mJ_per_K2_per_mol_of_atoms": 0.5, "density_g_per_cm3": 5.62, "volume_Å3_per_atom": 14.45, "magnetic_order": "none", "dimensions_of_bonding": 3, "is_polar": false, "nearest_neighbours_Å": {"P–N": 1.65, "Mg–N": 2.16, "La–N": 2.54}, "neighbours": {"La1": "6 N at 2.54 Å", "La2": "9 N (3 at 2.74 and 6 at 2.83 Å), 5 P (1 at 2.91, 3 at 3.38 and 1 at 3.45 Å) and 3 Mg at 3.38 Å", "Mg": "6 N at 2.16 Å [MgN₆ octahedron]", "P": "3 N at 1.65 Å and 8 La (1 at 2.91 and 7 at 3.38 to 3.47 Å)", "N": "1 P at 1.65 Å, 1 Mg at 2.16 Å and 4 La (1 at 2.54, 1 at 2.74 and 2 at 2.83 Å)"}, "shortest_distances_of_other_pairs_Å": {"La–Mg": 3.18, "La–La": 3.78}, "lowest_mixture_of_other_formulas": [{"formula": "La3PN5", "space_group": "I4/mcm", "share_of_atoms": 0.592, "formation_energy_eV_per_atom": -1.391, "structure_is_from": "OQMD"}, {"formula": "Mg2PN3", "space_group": "Cmc2_1", "share_of_atoms": 0.25, "formation_energy_eV_per_atom": -1.125, "structure_is_from": "the Materials Project"}, {"formula": "LaP", "space_group": "Fm-3m", "share_of_atoms": 0.079, "formation_energy_eV_per_atom": -1.823, "structure_is_from": "the Materials Project"}, {"formula": "La2P3N7", "space_group": "C2/c", "share_of_atoms": 0.079, "formation_energy_eV_per_atom": -1.26, "structure_is_by_analogy": true}], "energy_above_that_mixture_meV_per_atom": 56}, "notes_on_the_results": {"notes": ["Through its 6 N, La1 shares faces with 2 Mg, edges with 6 La, and corners with 6 La (La–N–La 171°) and 6 P. Through its 9 N, La2 shares faces with 3 La, 3 Mg and 1 P, edges with 3 La and 3 P, and corners with 9 La. Through its 6 N, Mg shares faces with 8 La, and corners with 6 P. Through its 3 N, P shares a face with 1 La, edges with 3 La, and corners with 3 La and 3 Mg.", "The formation energy is relative to double hcp La, hcp Mg, black P (measured enthalpies usually start from red P or else from white P, which lies higher) and N₂ molecules.", "The relaxed crystal is itself among the listed phases, one from Alexandria.", "No lower state came from starting with parallel spins. The first, coarse run had moments, which died in the relaxation.", "Its Fermi level lies about 0.6 eV below a gap of about 1.2 eV, with 1 hole between them for every 12 atoms."]}, "run_times": {"relaxation_and_ground_state": ["The learned potential PET-MAD, first guess at the structure, which DFT may not use (12 atoms): 14 s on 4 vCPUs (AMD EPYC).", "r²SCAN single point, 5 runs (12 atoms): from 6 s (4×4×4 k-mesh, spin-polarised) to 17 s (486 k-points) on 4 vCPUs (AMD EPYC), summing to 56 s.", "r²SCAN relaxation (12 atoms, 288 k-points, spin-polarised, 6 steps): 15 s on 16 vCPUs (AMD EPYC).", "r²SCAN single point with band energies (12 atoms, 288 k-points, bands at 131 k-points): 12 s on 16 vCPUs (AMD EPYC).", "Together these used 12 vCPU-minutes."]}}